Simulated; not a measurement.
{"formula": "Rh2Pt2Zn", "space_group": "C2/m", "property": "orbital make-up of the electronic states", "method": {"name": "r²SCAN, with Löwdin's projections of the states", "program": "our DFT code", "known_error": "In our tests on 61 crystals, our DFT code and VASP agreed within 0.05 eV on a centre and 1 point on a share nine times in ten, but another choice of orbitals often changes a share by 10 to 60% of itself, and typically moves a centre by 0.1 eV, or by 0.3 for an early metal's d and 0.7 for a metal's p."}, "notes": ["Our DFT code projects the states on free atoms' orbitals, made orthogonal by Löwdin's method, and our own script averages over energy, so counts and shares are approximate.", "A shell's centre is the mean energy of the middle 80% of its filled states, over all its element's atoms, and its marks are the means around their 10% and 90% points. Its count includes its share of the bonds, so a formally empty shell has one too.", "In our tests against measurement (in arXiv:1505.05245 and arXiv:2007.11150), r²SCAN put the d states of Zn and Cd 1.6 to 3.2 eV too high.", "Energies are from the Fermi level, and states are counted down to −12 eV, or −17 for Zn 3d. A shell may have gaps between its marks, so its centre is a mean and needn't be a level. Weight in a distant band can pull a mark far out, and the centre too.", "Densities of states are of both spins, and are converged to about 5%, except beside narrow peaks and in dips. Those at the Fermi level are averaged over about 0.1 eV, so beside a steep edge they take in its tail.", "The rest of the states lies in shells that aren't named, such as most elements' outer s, or in no orbital, as between the atoms. Most metals' empty p shells aren't projected on, so their neighbours' counts and shares take in part of that weight.", "These states are calculated without spin–orbit coupling, which would split Pt 5d."], "structure": {"cell": {"a": 8.617, "b": 3.858, "c": 6.071, "beta": 135}, "sites": [["Rh", "4i", 0.1936, 0, 0.8003], ["Pt", "4i", 0.3987, 0, 0.6026], ["Zn", "2a", 0, 0, 0]], "relaxed_in": "r²SCAN", "starting_structure": "a calculated one from the Alexandria database"}, "values": {"filled_shells": {"Rh 4d": {"electrons_per_atom": 8.3, "centre_eV": -2.69, "lower_mark_eV": -5.5, "upper_mark_eV": -0.6}, "Pt 5d": {"electrons_per_atom": 9.0, "centre_eV": -3.67, "lower_mark_eV": -6.0, "upper_mark_eV": -1.0}, "Zn 3d": {"electrons_per_atom": 10.0, "centre_eV": -7.24, "lower_mark_eV": -7.5, "upper_mark_eV": -6.0}}, "states_at_the_fermi_level_per_eV_per_atom": 0.86, "mean_states_per_eV_per_atom_in_ranges_from_the_fermi_level": {"−1.5 to 0 eV": 1.14, "−0.3 to 0 eV": 0.98, "0 to 0.3 eV": 1.04, "0 to 1.5 eV": 0.61}, "shares_at_the_fermi_level_percent": {"Rh 4d": 62, "Pt 5d": 33, "the rest": 5}, "states_at_the_fermi_level_per_eV_per_atom_of_its_element": {"Rh 4d": 1.33, "Pt 5d": 0.71, "Zn 3d": 0.017}}, "ground_state": {"method": "r²SCAN", "program": "our DFT code", "energy_above_hull_meV_per_atom": 44, "magnetic_order": "none"}, "notes_on_the_results": {"notes": ["Within 1.5 eV of the Fermi level the density of states, per eV and atom and averaged over about 0.1 eV, is highest (1.60) at −1.20 eV. Within 1.5 eV of the Fermi level it is lowest (0.29) at the upper end of that range."]}, "run_times": {"this_property": ["Our DFT code, r²SCAN single point with density of states (5 atoms, 11×11×11 k-mesh, 20×20×20 k-mesh for the density of states): 28 s on 16 vCPUs (AMD EPYC)."]}}